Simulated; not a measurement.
{"material": "amorphous SiO₂/largely crystalline HfO₂ with an oxide layer of 75% Y and 25% Li", "family": "dipole layers between amorphous silica and largely crystalline hafnia", "design": {"dopant": "Li", "codopant": "Y", "share": 75}, "added_cations_1e14_per_cm2": {"Li": 1.81, "Y": 5.44}, "method": "Learned potentials made this structure. NEP89 quenched the two films, and PET-MAD relaxed them, and then, with every mass set to 25 u, melted the middle of the stack at 5000 K, held it at 3200 K for 4.5 ps, cooled it to 1400 K in 9 ps and then to 100 K, and relaxed it. r²SCAN at 500 eV (PAW, Γ point, dipole correction) then relaxed it for up to 12 steps, towards 0.12 eV/Å. Atoms tagged 0 stayed where the potentials put them, and those tagged 2 moved as one body. The undoped stacks' and crystalline oxides' values were calculated beforehand in the DFT code, with the same PAW files. A threshold shift is the vacuum step of a blank, which is the same stack with a layer of HfO₂, less this stack's.", "check_against_measurements": "This method missed its check: for six elements, differences between mean shifts were 0.32 V off, where 0.25 was allowed and predicting no change gives 0.44. That supports a large change's direction, and not its size. The other quantities are unchecked. No measured shift was compared for Li. Measured with Y alone, in other stacks: −0.14 V for 0.1 nm of its oxide, and −0.22 V for 0.7 nm (Zheng et al., IEEE Transactions on Electron Devices, 2022).", "limits": "There is no silicon channel, gate metal or fixed charge, and the layer was put at the interface by hand. The potentials have no explicit long-range electrostatics. PET-MAD's energies favour large dipoles more than r²SCAN's do, so it probably exaggerates differences between layers. The slab's free faces can set its gap. The melt's height is fixed by an assumed volume for each oxide, which the added thickness mostly repeats.", "note": "This is one small glass. Its step scatters from glass to glass by 0.6 to 1.2 V, depending on the layer, so only the mean of many is a prediction. A state's shares are as the DFT code divides it among the atoms, and another division would give other shares.", "zero_of_the_shifts": "The blank only adds HfO₂ to HfO₂, which should shift nothing, yet its vacuum step lies 0.26 ± 0.05 V from that of the stack with no layer, for an unknown cause. So the zero of these shifts is unsure by about that much, and those from the blank were mostly more negative than the measured ones.", "threshold_shift_of_all_cells_V": {"mean": -0.529, "standard_error": 0.073, "cells": 128, "mean_from_the_stack_with_no_layer": -0.265}, "r2SCAN": {"vacuum_step_hafnia_less_silica_eV": -1.899, "slab_gap_eV": 3.385, "highest_filled_state_shares": {"O": 0.95, "Si": 0.04, "Hf": 0.0, "Y": 0.01, "Li": 0.0}, "lowest_empty_state_shares": {"O": 0.39, "Si": 0.0, "Hf": 0.61, "Y": 0.0, "Li": 0.0}, "threshold_shift_V": 1.165, "largest_force_left_eV_per_angstrom": 0.1, "dopants": {"Li": {"effective_coordination_number": 3.0, "oxygen_bond_angstrom": 1.905, "share_of_its_oxygens_on_Si": 1.0, "share_of_its_oxygens_on_Hf": 0.0}, "Y": {"effective_coordination_number": 5.41, "oxygen_bond_angstrom": 2.241, "share_of_its_oxygens_on_Si": 0.52, "share_of_its_oxygens_on_Hf": 0.52}}, "Si_O_Si_bridges": 41, "oxygens_on_one_Si": 14, "O_O_bonds": 0}, "structure_from_the_learned_potentials": {"cell_angstrom": [10.5, 10.5, 29.0], "elements": "O O Si O O O O O O O Si O O O Si Si O O Si Si O O Si Si O O Si O Si Si O Si Si Si Si Si O Si Si O Si O Si O O O O O Si O O O O O O Si O O O O O O O Si O O Si O O O O O O Hf Hf Hf O O O Hf O O O O O Hf O O O Hf Hf Hf O O O Hf O O O O O Hf O O O O O O O Hf O O O O Hf O Hf O O Hf Hf O O O Hf O O O O O Hf O Hf Hf Hf Hf O Hf O O O Hf O Hf O Y O O O O O Li Y Y Y O O Y Y Li O O", "tags": "101000101101001011110110100000111000111111111010111100001000001000010111221122212111221111121222212112122121221211111212211122222221111211122221111111111111111111", "positions_angstrom": [[8.558, 8.87, 10.176], [10.096, 2.97, 6.236], [1.156, 0.756, 11.369], [10.276, 7.886, 8.359], [8.275, 9.634, 7.716], [0.673, 5.413, 7.478], [6.026, 3.674, 10.673], [6.567, 9.819, 5.571], [0.425, 5.922, 9.75], [1.212, 1.844, 12.546], [7.968, 6.648, 6.585], [5.53, 8.104, 13.15], [10.433, 0.871, 7.78], [6.603, 4.826, 8.577], [5.018, 8.407, 14.719], [10.237, 1.318, 6.226], [5.899, 1.436, 13.94], [1.165, 0.264, 14.643], [7.66, 9.481, 16.184], [3.536, 4.586, 12.518], [8.426, 7.992, 5.729], [4.618, 1.7, 11.513], [5.742, 6.549, 12.623], [3.906, 7.888, 8.135], [2.053, 7.553, 11.125], [9.047, 0.356, 5.601], [1.273, 0.52, 8.612], [5.052, 3.951, 6.755], [8.095, 9.594, 6.103], [8.754, 8.41, 8.668], [6.384, 6.289, 11.138], [2.443, 8.92, 10.461], [4.593, 2.921, 10.402], [2.573, 0.771, 6.072], [4.541, 2.48, 7.206], [5.128, 10.182, 6.236], [2.417, 10.154, 11.607], [1.652, 1.723, 14.126], [9.222, 9.202, 11.642], [9.903, 7.83, 12.191], [6.843, 5.004, 10.189], [3.714, 9.235, 14.94], [4.608, 1.991, 13.15], [3.448, 3.966, 10.982], [2.179, 4.932, 13.29], [2.347, 10.496, 7.507], [7.913, 0.579, 16.426], [4.578, 6.407, 7.986], [9.915, 4.54, 10.01], [1.321, 2.963, 15.062], [8.419, 5.058, 10.417], [0.082, 4.074, 11.342], [7.896, 7.128, 8.154], [5.435, 1.147, 6.918], [3.135, 2.264, 6.41], [9.962, 4.317, 7.198], [8.102, 9.389, 12.767], [4.354, 2.448, 8.813], [2.32, 7.533, 7.896], [6.473, 6.124, 6.228], [8.878, 5.3, 6.475], [1.109, 0.936, 5.391], [3.845, 8.668, 9.582], [0.96, 6.769, 8.372], [9.624, 3.639, 8.645], [4.681, 8.892, 7.121], [5.628, 5.337, 7.378], [1.413, 1.518, 9.9], [3.78, 10.468, 5.312], [10.231, 10.474, 11.474], [4.535, 3.605, 13.342], [1.313, 9.602, 9.47], [5.828, 5.604, 21.677], [7.083, 2.102, 23.259], [8.886, 3.845, 17.969], [5.978, 1.903, 19.608], [8.551, 5.606, 21.864], [5.829, 2.103, 21.677], [5.791, 0.353, 23.634], [6.177, 5.476, 15.968], [5.789, 7.359, 23.633], [3.294, 1.412, 13.901], [4.257, 6.014, 12.505], [9.925, 9.107, 18.054], [0.536, 3.855, 23.625], [9.668, 7.354, 22.152], [4.857, 3.822, 16.273], [9.962, 7.274, 19.961], [7.725, 5.179, 18.898], [3.382, 0.305, 18.352], [8.707, 0.471, 18.466], [7.085, 9.101, 23.259], [10.07, 2.05, 17.99], [3.304, 2.105, 21.873], [5.832, 9.1, 21.675], [9.666, 3.854, 22.151], [0.537, 0.354, 23.626], [7.453, 9.059, 17.77], [8.553, 9.104, 21.865], [4.97, 3.804, 19.762], [7.66, 6.646, 16.561], [4.415, 7.357, 22.163], [7.6, 2.345, 18.57], [8.233, 7.353, 23.682], [2.978, 3.855, 23.685], [4.718, 7.379, 20.078], [5.79, 3.857, 23.634], [7.21, 7.46, 19.651], [8.23, 3.854, 23.677], [1.828, 9.103, 23.259], [2.021, 9.451, 17.698], [0.536, 7.354, 23.626], [10.1, 5.572, 17.797], [9.944, 0.372, 20.036], [5.952, 5.785, 19.609], [5.014, 1.643, 17.845], [0.952, 2.194, 19.532], [0.579, 5.598, 21.669], [7.168, 0.198, 19.76], [1.829, 5.602, 23.257], [7.085, 5.604, 23.258], [1.939, 7.321, 19.282], [4.63, 0.334, 20.048], [10.144, 5.975, 14.118], [9.666, 0.355, 22.153], [3.301, 9.107, 21.873], [2.977, 0.355, 23.688], [3.302, 5.606, 21.871], [0.576, 2.102, 21.671], [8.232, 0.353, 23.68], [4.417, 0.355, 22.164], [1.959, 0.334, 19.814], [8.642, 7.204, 18.263], [0.854, 9.041, 19.515], [5.92, 9.032, 19.505], [4.418, 3.857, 22.162], [2.344, 5.194, 17.47], [3.654, 3.814, 17.965], [5.038, 5.77, 17.848], [0.578, 9.1, 21.671], [8.549, 2.104, 21.865], [1.83, 2.104, 23.257], [2.976, 7.355, 23.686], [0.923, 5.569, 19.435], [4.87, 7.016, 15.563], [3.267, 7.408, 17.31], [2.1, 3.925, 19.712], [6.672, 5.916, 13.848], [8.984, 8.807, 15.549], [7.629, 3.884, 16.302], [9.998, 3.84, 19.91], [2.796, 10.017, 13.592], [0.687, 9.181, 15.952], [6.294, 2.141, 16.01], [8.559, 7.343, 13.92], [1.64, 7.3, 15.877], [6.388, 9.228, 15.231], [1.194, 5.152, 15.32], [0.734, 6.082, 12.052], [6.676, 10.298, 13.288], [4.632, 9.183, 18.0], [2.473, 2.122, 17.987]]}, "structure_after_r2SCAN": {"cell_angstrom": [10.5, 10.5, 29.0], "elements": "O O Si O O O O O O O Si O O O Si Si O O Si Si O O Si Si O O Si O Si Si O Si Si Si Si Si O Si Si O Si O Si O O O O O Si O O O O O O Si O O O O O O O Si O O Si O O O O O O Hf Hf Hf O O O Hf O O O O O Hf O O O Hf Hf Hf O O O Hf O O O O O Hf O O O O O O O Hf O O O O Hf O Hf O O Hf Hf O O O Hf O O O O O Hf O Hf Hf Hf Hf O Hf O O O Hf O Hf O Y O O O O O Li Y Y Y O O Y Y Li O O", "tags": "101000101101001011110110100000111000111111111010111100001000001000010111221122212111221111121222212112122121221211111212211122222221111211122221111111111111111111", "positions_angstrom": [[8.59, 8.892, 10.171], [10.096, 2.97, 6.236], [1.234, 0.709, 11.372], [10.276, 7.886, 8.359], [8.275, 9.634, 7.716], [0.673, 5.413, 7.478], [6.155, 3.543, 10.632], [6.567, 9.819, 5.571], [0.46, 5.91, 9.746], [1.326, 1.763, 12.576], [7.968, 6.648, 6.585], [5.729, 7.969, 13.02], [10.433, 0.871, 7.78], [6.603, 4.826, 8.577], [5.302, 8.211, 14.621], [10.237, 1.318, 6.226], [6.083, 1.165, 13.679], [1.444, 0.013, 14.54], [8.057, 9.178, 15.887], [3.706, 4.429, 12.504], [8.426, 7.992, 5.729], [4.677, 1.584, 11.408], [5.839, 6.414, 12.502], [3.906, 7.888, 8.135], [2.209, 7.521, 11.083], [9.047, 0.356, 5.601], [1.273, 0.52, 8.612], [5.052, 3.951, 6.755], [8.095, 9.594, 6.103], [8.754, 8.41, 8.668], [6.346, 6.216, 10.982], [2.504, 8.915, 10.424], [4.69, 2.85, 10.362], [2.573, 0.771, 6.072], [4.541, 2.48, 7.206], [5.128, 10.182, 6.236], [2.514, 10.126, 11.577], [1.829, 1.528, 14.117], [9.362, 9.099, 11.604], [10.082, 7.698, 12.011], [6.903, 4.912, 10.152], [3.993, 9.042, 14.846], [4.773, 1.838, 13.038], [3.589, 3.922, 10.946], [2.322, 4.633, 13.243], [2.347, 10.496, 7.507], [8.384, 0.252, 16.121], [4.578, 6.407, 7.986], [9.96, 4.523, 10.011], [1.454, 2.691, 15.128], [8.466, 5.018, 10.453], [0.185, 4.011, 11.295], [7.896, 7.128, 8.154], [5.435, 1.147, 6.918], [3.135, 2.264, 6.41], [9.962, 4.317, 7.198], [8.269, 9.197, 12.761], [4.354, 2.448, 8.813], [2.32, 7.533, 7.896], [6.473, 6.124, 6.228], [8.878, 5.3, 6.475], [1.109, 0.936, 5.391], [3.896, 8.704, 9.55], [0.96, 6.769, 8.372], [9.624, 3.639, 8.645], [4.681, 8.892, 7.121], [5.628, 5.337, 7.378], [1.433, 1.498, 9.91], [3.78, 10.468, 5.312], [10.323, 10.411, 11.512], [4.778, 3.455, 13.239], [1.333, 9.589, 9.472], [6.338, 5.156, 21.297], [7.593, 1.654, 22.878], [9.334, 3.424, 17.574], [6.437, 1.475, 19.234], [9.062, 5.158, 21.484], [6.339, 1.655, 21.296], [6.301, -0.095, 23.253], [6.524, 5.121, 15.65], [6.3, 6.911, 23.253], [3.483, 1.305, 13.859], [4.339, 5.903, 12.575], [10.375, 8.673, 17.7], [1.046, 3.407, 23.245], [10.178, 6.907, 21.771], [5.274, 3.421, 15.962], [10.42, 6.82, 19.575], [8.212, 4.769, 18.523], [3.842, -0.127, 17.968], [9.175, 0.076, 18.134], [7.596, 8.653, 22.878], [10.526, 1.618, 17.658], [3.814, 1.657, 21.493], [6.342, 8.652, 21.295], [10.176, 3.406, 21.77], [1.047, -0.094, 23.246], [7.902, 8.7, 17.46], [9.063, 8.656, 21.485], [5.435, 3.373, 19.411], [8.029, 6.274, 16.209], [4.926, 6.909, 21.783], [8.06, 1.958, 18.225], [8.743, 6.905, 23.301], [3.488, 3.407, 23.305], [5.208, 6.948, 19.7], [6.3, 3.409, 23.254], [7.681, 7.035, 19.272], [8.741, 3.407, 23.297], [2.338, 8.655, 22.878], [2.452, 9.006, 17.389], [1.046, 6.906, 23.246], [10.552, 5.154, 17.372], [10.446, -0.081, 19.671], [6.445, 5.357, 19.244], [5.476, 1.214, 17.48], [1.437, 1.758, 19.16], [1.089, 5.151, 21.289], [7.644, -0.197, 19.425], [2.34, 5.154, 22.877], [7.595, 5.157, 22.878], [2.401, 6.892, 19.024], [5.103, -0.094, 19.67], [10.42, 5.87, 13.979], [10.177, -0.093, 21.772], [3.811, 8.659, 21.492], [3.487, -0.093, 23.308], [3.812, 5.158, 21.491], [1.086, 1.654, 21.291], [8.743, -0.095, 23.3], [4.927, -0.093, 21.784], [2.456, -0.089, 19.458], [9.1, 6.806, 17.88], [1.318, 8.619, 19.155], [6.407, 8.62, 19.135], [4.928, 3.409, 21.781], [2.757, 4.806, 17.262], [4.097, 3.403, 17.649], [5.461, 5.338, 17.524], [1.088, 8.652, 21.29], [9.059, 1.656, 21.484], [2.34, 1.656, 22.877], [3.486, 6.907, 23.306], [1.396, 5.122, 19.065], [5.25, 6.77, 15.378], [3.7, 6.987, 17.106], [2.579, 3.47, 19.407], [6.864, 5.677, 13.581], [9.352, 8.453, 15.272], [8.035, 3.535, 15.953], [10.48, 3.431, 19.522], [3.081, 9.901, 13.496], [1.096, 8.736, 15.633], [6.738, 1.764, 15.683], [8.746, 7.072, 13.684], [2.114, 6.898, 15.642], [6.681, 9.017, 15.08], [1.348, 4.884, 15.238], [1.0, 5.967, 11.989], [6.701, 10.002, 12.911], [5.092, 8.759, 17.661], [2.938, 1.703, 17.632]]}, "run_times": ["melt and quench of 2 cells with the learned potential PET-MAD, 64 runs (162 atoms): 1,920 to 5,790 s each on 4 vCPUs (AMD EPYC, Intel Xeon).", "r²SCAN relaxation, 128 runs (162 atoms): 92 to 1,271 s each on 16 vCPUs (AMD EPYC, Intel Xeon).", "HSE06 single point, 4 runs (162 atoms): 438 to 804 s each on 16 vCPUs (AMD EPYC, Intel Xeon)."]}